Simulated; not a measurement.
{"formula": "Hf3Zr3IrBi2", "space_group": "P-62m", "property": "optical response and colour of a metal", "method": {"name": "r²SCAN", "program": "dft", "known_error": "In our tests on 21 metals, its reflectance near 633 nm missed the measured one by 4 percentage points in the median, but by 19 to 28 in copper, TiN and AuAl₂, and in an earlier test by 38 in VN."}, "notes": ["The spectrum is that of independent particles, without local fields or spin–orbit coupling. The free electrons' damping isn't calculated, but taken as 0.1 eV. The transitions between bands are smeared by 0.1 eV, and their lifetimes, which would smooth peaks and dips, are left out.", "A reflectance is a flat surface's at normal incidence, and the colour is that of its mirror reflection in daylight. They and ε are means over polarisations. The film is free-standing and has that mean ε, and the sunlight is AM1.5G. The sphere is far smaller than the wavelength, and a value for a range is a mean over photon energy.", "The lowest plasmon is taken as the first energy at which ε₁ rises through zero with an ε₂ under 2, or under 5 if that zero is sharp. The strongest peak of energy loss can lie far higher. Over 8 eV ε₁ often grazes zero, so the plasmon can be many eV wide, and another zero could have counted. Its energy hasn't been tested against measurement."], "structure": {"cell": {"a": 7.927, "c": 3.685}, "sites": [["Hf", "3f", 0.2427, 0, 0], ["Zr", "3g", 0.6021, 0, 0.5], ["Ir", "1b", 0, 0, 0.5], ["Bi", "2c", "1/3", "2/3", 0]], "relaxed_in": "r²SCAN", "starting_structure": "a calculated one from the Open Quantum Materials Database"}, "values": {"unscreened_plasma_energy_of_free_electrons_eV": 3.32, "least_unscreened_plasma_energy_over_polarisations_eV": 1.77, "polarisation_of_plasmon_and_onset": "along c", "lowest_plasmon_eV": 16.66, "interband_onset_eV": null, "reflectance_percent": {"450 nm": 47, "550 nm": 54, "633 nm": 55, "650 nm": 55}, "permittivity_at_633_nm": {"ε1": 2.0, "ε2": 24}, "interband_ε2": {"0.5 eV": 48, "0.75 eV": 35, "1 eV": 29, "1.25 eV": 26, "1.5 eV": 27, "2 eV": 23, "3 eV": 12, "5 eV": 12}, "colour_CIELAB": {"L*": 78, "a*": -1, "b*": 6, "C*": 6}, "sunlight_absorbed_by_an_opaque_piece_percent": 45, "daylight_through_a_10_nm_film_percent": 22, "width_of_hyperbolic_range_eV": 0.0, "absorption_of_a_small_sphere_in_water_um2_per_um3": {"400 to 700 nm": 15, "700 to 1350 nm": 4.6}, "mean_interband_ε2_from_800_to_2500_nm": 31}, "ground_state": {"method": "r²SCAN", "program": "dft", "energy_above_hull_meV_per_atom": 0, "magnetic_order": "none"}, "notes_on_the_results": {"notes": ["The free electrons' plasma energy is 3.32 eV (1.8 across c and 5.2 along c). The plasmon is given for light polarised along c, where the crystal conducts best. That polarisation's ε₁ first rises through zero at 1.10 eV, but with an ε₂ of 23 that is too damped to count as a plasmon. The lowest zero that is sharp, or has little loss, is the plasmon at 16.66 eV.", "For light polarised along c, the ε₂ of the transitions between bands is already over 1 at 0.3 eV, the lowest energy that is looked at, so no onset is given. A clear window, in which it stays under 1 just above the plasmon, is looked for only where the plasmon lies under 5 eV.", "At 633 nm, by axis, ε is 4.0 + 24i across c and −1.8 + 24i along c. Depending on the polarisation, it reflects 54% across c and 58% along c, a contrast of 4 points.", "The absorption of a small sphere of it in water has no strong, clear peak between 0.5 and 5 eV, but rises to 44 μm² per μm³ by 5 eV. The sphere's plasmon needs ε₁ near −3.5 and a small ε₂.", "From 1.83 eV to 3.06 eV, ε₁ is negative for one polarisation and positive for another, and that is the widest of several such stretches. But to count as hyperbolic it has to be larger in size than ε₂ in both, and no such range is 0.05 eV wide. Within that stretch it comes nearest at 2.87 eV, where ε is 2.9 + 13i across c and −2.6 + 12i along c."]}, "run_times": {"this_property": ["r²SCAN single point with independent-particle optics (9 atoms, 432 k-points, 175 bands, k·p interpolation between the k-points): 2.2 min on 4 vCPUs (AMD EPYC)."]}}